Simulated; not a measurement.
{"formula": "Rh2CuIn", "space_group": "Fm-3m", "property": "Bader charges", "method": {"name": "r²SCAN, with Bader's analysis of the density", "program": "our DFT code", "known_error": "In our tests on over 100 crystals, our DFT code's and VASP's mean charges of an element differed by 0.01 e in the median, and by about 0.3 e at most, in perchlorates, where our DFT code's match a calculation with all the electrons."}, "notes": ["A Bader charge is not an oxidation state: in a salt it's usually smaller, and in an alloy it also counts how the atoms share the space.", "Our own script averages the atoms' charges, and gives any maximum of the density on a bond between two like atoms of a non-metal or metalloid to those atoms.", "Electrons between the atoms, as in an electride, count as an atom's unless the density has a maximum there."], "structure": {"cell": {"a": 6.164}, "sites": [["Rh", "8c", 0.25, 0.25, 0.25], ["Cu", "4a", 0, 0, 0], ["In", "4b", 0.5, 0.5, 0.5]], "relaxed_in": "r²SCAN", "starting_structure": "a calculated one from the Alexandria database"}, "values": {"mean_charges_e": {"Rh": -0.46, "Cu": 0.19, "In": 0.73}, "mean_basin_volumes_Å3": {"Rh": 16.7, "Cu": 11.4, "In": 13.8}}, "ground_state": {"method": "r²SCAN", "program": "our DFT code", "energy_above_hull_meV_per_atom": 54, "magnetic_order": "none"}, "run_times": {"this_property": ["Our DFT code, r²SCAN single point with Bader charges (4 atoms, 15×15×15 k-mesh): 10 s on 4 vCPUs (AMD EPYC)."]}}